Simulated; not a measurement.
{"formula": "SnV3O9", "space_group": "Cc", "property": "magnetic ordering temperature, exchange couplings and magnons", "method": {"name": "r²SCAN+U (U = 1 eV on V) fit to collinear orders' energies, with a classical Monte Carlo", "program": "The DFT code and UppASD 6.0.2", "known_error": "On oxides and fluorides with a U it was mostly too low, and came within a quarter of the measured ordering temperature for 7 of 9 in our first test but only 1 of 11 in a second, where it gave 0.1 to 2 times the measured one, and it was far too high for a ferromagnetic iodide."}, "notes": ["These values belong to the calculated collinear order, which may well not be the real one, and another order would have others.", "The couplings are from the energies of collinear orders, with the relaxed crystal held. 20 runs were made, in cells of up to 52 atoms. The k-meshes have 24 to 48 points.", "The Curie–Weiss temperature is much rougher than an ordering temperature, and can have the wrong sign where couplings compete.", "A coupling's neighbours are the number of such pairs that an atom of its first site has, on average.", "With the same couplings, quantum spins S would have mean-field and Curie–Weiss temperatures (S + 1)/S times as large as these classical ones.", "With a U the couplings and magnons may still be too strong. Classical spins order too low, which can hide that in the temperature.", "An element's sites are numbered as they come in the structure.", "The values leave out spin–orbit coupling.", "The remaining notes are on the crystal's structure and ground state.", "r²SCAN+U can choose the wrong magnetic order, or give one to a crystal that really has none.", "A U can give moments to a compound with one d electron that really has none, as it does the metal SrVO₃, and VO₂, whose ions really pair."], "caution": "The crystal's structure or ground state is in some doubt; see the notes after the results.", "values": {"curie_temperature_K": 9.2, "mean_field_temperature_K": 14, "curie_weiss_temperature_K": 14, "model_keeps_the_order": true, "magnon_bandwidth_meV": 13, "spin_wave_stiffness_meV_Å2": 36, "exchange_stiffness_pJ_per_m": 0.07, "mean_spins_with_what_they_induce_μB": {"V1": 1.0}, "chief_couplings": [{"pair": "V1–V1", "distance_Å": 5.31, "neighbours": 2, "J_meV": 1.04}, {"pair": "V1–V1", "distance_Å": 6.23, "neighbours": 2, "J_meV": 0.46}, {"pair": "V1–V1", "distance_Å": 7.1, "neighbours": 2, "J_meV": 0.04}, {"pair": "V1–V1", "distance_Å": 7.61, "neighbours": 2, "J_meV": 0.15}, {"pair": "V1–V1", "distance_Å": 7.72, "neighbours": 2, "J_meV": -0.04}, {"pair": "V1–V1", "distance_Å": 7.99, "neighbours": 2, "J_meV": 0.03}, {"pair": "V1–V1", "distance_Å": 7.99, "neighbours": 2, "J_meV": -0.02}, {"pair": "V1–V1", "distance_Å": 9.06, "neighbours": 2, "J_meV": 0.11}]}, "structure": {"cell": {"a": 14.309, "b": 7.103, "c": 10.274, "beta": 126.41}, "sites": [["Sn", "4a", 0, 0.2448, 0], ["V", "4a", 0.127, 0.4054, 0.8166], ["V", "4a", 0.2533, 0.0353, 0.7547], ["V", "4a", 0.3675, 0.399, 0.6778], ["O", "4a", 0.0188, 0.3605, 0.8357], ["O", "4a", 0.0948, 0.458, 0.1594], ["O", "4a", 0.1477, 0.0928, 0.0943], ["O", "4a", 0.1933, 0.1832, 0.8169], ["O", "4a", 0.2491, 0.4933, 0.5039], ["O", "4a", 0.3249, 0.1713, 0.6977], ["O", "4a", 0.3497, 0.1099, 0.408], ["O", "4a", 0.4048, 0.4698, 0.3384], ["O", "4a", 0.4785, 0.375, 0.6629]], "relaxed_in": "r²SCAN+U (U = 1 eV on V)", "starting_structure": "a calculated one from the Alexandria database"}, "ground_state": {"method": "r²SCAN+U", "program": "dft", "energy_above_hull_meV_per_atom": 38, "magnetic_order": "ferromagnetic", "kind_of_order_is_decided_in_this_method": false}, "notes_on_the_results": {"notes": ["They are fitted to E = −Σ J e·e over pairs of unit vectors, so a positive J favours parallel spins. There are 9 couplings, out to 9.1 Å, which take in those of longer bonds. Of the couplings, 1 is too small to tell from none, and taken as none. The fit misses the energies by 0.00 meV per spin, where those energies span 3.2 meV per spin.", "All of one atom's couplings add up to: V1 +3.53 meV.", "In the model this order is stable against every small turn, so no spiral, canting or other order lies lower.", "The magnons are from linear spin-wave theory without anisotropy. Their stiffness is the geometric mean of three principal values that run from 17 to 70 meV Å².", "The remaining notes are on the crystal's structure and ground state.", "The magnetic order is undecided, since the lowest states are too close to rank with confidence."]}, "run_times": {"this_property": ["r²SCAN+U single point, 20 runs (spin-polarised): from 43 s (26 atoms, 48 k-points) to 3.1 min (52 atoms, 24 k-points) on 16 vCPUs (AMD EPYC), summing to 42 min.", "UppASD, classical Heisenberg Monte Carlo temperature scan with the model's ground state and spin waves (2 spins and 16 couplings per cell, supercells of some thousands of spins): 18 s on 16 vCPUs (AMD EPYC).", "Together these used 11 vCPU-hours."]}}